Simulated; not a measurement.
{"material": "amorphous Si₇₃C₂₇ at 2.516 g/cm³", "family": "covalent amorphous films", "design": {"base": "Si", "second": "C", "second_percent": 27, "third": null, "third_percent": 0, "fourth": null, "fourth_percent": 0, "packing": 103}, "nominal_atomic_percent": {"C": 27.0, "Si": 73.0}, "method": "One cell of this glass, which learned potentials quenched from the melt and DFT then relaxed. One cell's values scatter about the glass's. Springs hindered gas molecules from forming while it was hot, and where there is Si they also hinder any O from bonding to C or H. The density is an input. So fast a quench leaves far more dangling bonds than a real film has, and the composition may really crystallise or unmix. VASP then calculated the cells in r²SCAN+rVV10 at one k-point, without spin. A cell counts as relaxed if no force is over 0.15 eV/Å. A learned potential proposes how the ions follow a strain or a field, and directions in which it slides are pinned. That can leave one cell's modulus a fifth too high. The moduli are Voigt's averages, an upper bound. Neighbours are counted within 0.4 Å of the sum of their covalent radii but not across four-membered rings, and their means are over the atoms other than hydrogen. The mean bond length averages each kind of bond's median, and leaves out bonds to hydrogen. The formation energy is from the elements' crystals and molecules, whose runs had their own cutoff and k-meshes, with no correction. The electrons' responses are plain r²SCAN's. The spectrum is of independent electrons on a finer mesh, with the empty bands raised by HSE06's shift. The index is at 633 nm, from ε∞ in a finite field, with that spectrum's dispersion. A defect's absorption can pull a cell's index below √ε∞.", "check_against_measurements": {"summary": "Against measurements on deposited films, at their measured densities, this method's mean error, and its root-mean-square error in a change, were: Young's modulus 15% high and 31% (9 cases, and 4 with no value); index 31% high and 76% (10 cases, and 7 with no value); dielectric constant κ 4% low and 23% (13 cases, and 1 with no value). Over amorphous materials of all sorts, they were 1% high and 2% for 50 bond lengths, and 1% high and 13% for 53 coordination numbers. The index did no better than predicting no change. No formation energy or thermal conductivity was compared.", "properties": {"Young's modulus": {"bar": "missed, with an error in a change of 31%, against a bar of 22% and 143% for predicting no change", "least_change_taken_as_resolved": "37%"}, "dielectric constant κ": {"bar": "missed, with an error in a change of 23%, against a bar of 15% and 40% for predicting no change", "least_change_taken_as_resolved": "27%"}, "mean bond length": {"bar": "missed, with an error in a change of 2.7% among films, against a bar of 2% and 22% for predicting no change", "least_change_taken_as_resolved": "4%"}, "mean coordination number": {"bar": "missed, with an error in a change of 13% (15% among films), against a bar of 10% and 69% for predicting no change", "least_change_taken_as_resolved": "17%"}}, "failed": {"refractive index": "an error in a change of 76%, against a bar of 3.5% and 18% for predicting no change"}}, "atoms_in_the_cell": {"C": 27, "Si": 73}, "density_g_per_cm3": 2.516, "youngs_modulus_gpa": 161.008, "mean_coordination": 3.94, "mean_bond_length_angstrom": 2.146, "formation_energy_ev_per_atom": 0.264, "pressure_gpa": -5.665, "bulk_modulus_gpa": 87.824, "shear_modulus_gpa": 67.399, "hse06_gap_between_levels_at_gamma_ev": 0.307, "failures": ["It gave no response to a field. Its ε∞ was very uneven or far too large, as a level in the gap can make it, and is left out."], "structure_from_the_learned_potential": {"cubic_cell_side_angstrom": 11.615, "positions_angstrom": {"C": [[5.393, 11.451, 1.333], [8.615, 8.305, 6.855], [8.447, 11.334, 6.175], [10.451, 0.244, 1.622], [10.043, 7.899, 9.557], [0.642, 1.823, 11.261], [10.714, 10.922, 10.658], [5.813, 10.018, 6.666], [6.194, 0.566, 4.396], [11.234, 1.42, 6.064], [7.274, 9.143, 4.144], [6.977, 7.319, 9.515], [3.742, 1.837, 2.956], [3.735, 10.837, 4.363], [1.431, 1.444, 8.698], [3.822, 11.031, 8.672], [8.213, 2.582, 5.403], [5.568, 2.853, 0.394], [5.91, 3.822, 3.506], [6.712, 1.448, 8.396], [4.161, 1.372, 6.926], [3.293, 4.662, 1.892], [7.831, 1.862, 2.325], [7.75, 0.365, 11.349], [8.04, 10.23, 9.022], [9.299, 1.255, 8.278], [10.802, 10.187, 7.707]], "Si": [[5.286, 6.844, 8.643], [7.912, 0.44, 9.406], [7.892, 7.644, 5.283], [4.916, 9.563, 8.277], [5.905, 6.521, 6.202], [5.695, 8.718, 5.262], [1.823, 9.557, 1.039], [2.008, 2.584, 10.204], [6.961, 2.273, 3.982], [9.907, 9.81, 9.349], [8.608, 7.179, 8.443], [7.771, 11.002, 4.443], [0.721, 0.3, 10.137], [8.599, 3.46, 1.57], [2.723, 2.608, 4.424], [3.446, 6.515, 10.386], [8.915, 5.927, 4.173], [3.924, 3.258, 6.564], [10.743, 7.313, 3.399], [9.202, 0.665, 2.977], [3.589, 8.962, 4.425], [4.824, 0.241, 3.143], [1.735, 4.899, 9.653], [4.927, 4.723, 4.917], [11.067, 10.237, 0.857], [1.021, 9.774, 7.867], [10.117, 2.225, 4.718], [4.612, 3.294, 2.061], [11.476, 5.052, 11.184], [7.436, 6.248, 11.048], [3.988, 6.313, 1.147], [10.636, 2.77, 10.975], [1.268, 4.754, 1.522], [8.952, 4.248, 5.77], [1.202, 6.417, 3.074], [9.602, 0.616, 11.589], [2.336, 0.859, 2.122], [1.685, 4.489, 7.255], [4.953, 11.615, 5.756], [4.38, 2.614, 10.424], [1.809, 8.46, 5.975], [7.239, 5.018, 2.755], [10.074, 2.892, 8.74], [0.236, 1.57, 1.471], [2.564, 0.455, 7.544], [0.062, 9.183, 4.57], [2.835, 4.881, 3.758], [6.364, 6.772, 1.452], [2.03, 8.387, 10.567], [9.789, 8.297, 1.487], [4.896, 1.068, 8.623], [6.777, 10.366, 0.503], [2.786, 7.964, 2.422], [7.938, 1.392, 6.908], [10.457, 8.753, 6.539], [7.488, 8.773, 2.228], [7.092, 3.853, 11.232], [6.69, 9.216, 9.896], [0.294, 7.711, 9.081], [2.755, 10.599, 10.147], [6.948, 3.335, 8.906], [0.599, 6.717, 6.972], [3.613, 11.29, 0.578], [9.794, 6.88, 11.181], [10.954, 3.445, 2.545], [1.32, 0.92, 5.489], [8.754, 4.724, 8.023], [4.857, 4.291, 8.668], [7.7, 9.971, 7.187], [10.14, 0.156, 6.992], [6.612, 1.326, 0.91], [0.366, 2.535, 7.515], [1.835, 11.003, 3.899]]}}, "structure_relaxed_by_dft": {"cubic_cell_side_angstrom": 11.615, "positions_angstrom": {"C": [[5.371, 11.432, 1.325], [8.631, 8.325, 6.824], [8.456, 11.374, 6.162], [10.442, 0.234, 1.647], [10.057, 7.909, 9.545], [0.628, 1.832, 11.298], [10.703, 10.918, 10.672], [5.85, 9.988, 6.651], [6.197, 0.577, 4.407], [11.209, 1.476, 6.035], [7.31, 9.191, 4.092], [6.978, 7.326, 9.511], [3.744, 1.807, 2.967], [3.767, 10.785, 4.375], [1.435, 1.423, 8.724], [3.848, 11.012, 8.675], [8.199, 2.712, 5.415], [5.546, 2.841, 0.391], [5.889, 3.818, 3.461], [6.709, 1.473, 8.387], [4.147, 1.346, 6.934], [3.251, 4.629, 1.875], [7.807, 1.848, 2.324], [7.75, 0.373, 11.34], [8.044, 10.244, 9.012], [9.298, 1.287, 8.267], [10.805, 10.228, 7.701]], "Si": [[5.279, 6.805, 8.629], [7.926, 0.464, 9.387], [7.986, 7.742, 5.182], [4.907, 9.507, 8.251], [6.153, 6.213, 6.163], [5.791, 8.71, 5.226], [1.828, 9.557, 1.021], [1.994, 2.58, 10.23], [6.944, 2.289, 3.978], [9.903, 9.831, 9.342], [8.612, 7.199, 8.451], [7.766, 11.039, 4.437], [0.714, 0.294, 10.167], [8.607, 3.445, 1.574], [2.706, 2.584, 4.405], [3.482, 6.495, 10.417], [8.946, 5.938, 4.184], [3.931, 3.243, 6.573], [10.77, 7.306, 3.406], [9.181, 0.665, 2.982], [3.634, 8.893, 4.443], [4.837, 0.213, 3.152], [1.779, 4.875, 9.661], [4.892, 4.693, 4.864], [11.071, 10.23, 0.859], [1.035, 9.779, 7.872], [10.024, 2.191, 4.67], [4.59, 3.279, 2.045], [11.5, 5.059, 11.17], [7.446, 6.247, 11.046], [3.975, 6.291, 1.149], [10.623, 2.787, 10.948], [1.243, 4.782, 1.521], [8.228, 4.563, 5.937], [1.22, 6.44, 3.069], [9.608, 0.624, 11.597], [2.329, 0.849, 2.123], [1.742, 4.44, 7.245], [4.968, 11.581, 5.766], [4.36, 2.599, 10.424], [1.865, 8.455, 5.996], [7.256, 5.019, 2.746], [10.094, 2.916, 8.728], [0.229, 1.565, 1.516], [2.552, 0.405, 7.558], [0.139, 9.176, 4.592], [2.799, 4.864, 3.759], [6.366, 6.773, 1.458], [2.033, 8.346, 10.572], [9.801, 8.287, 1.482], [4.895, 1.053, 8.631], [6.772, 10.361, 0.48], [2.821, 7.975, 2.414], [7.941, 1.44, 6.898], [10.48, 8.796, 6.539], [7.502, 8.782, 2.186], [7.106, 3.842, 11.256], [6.672, 9.223, 9.874], [0.313, 7.714, 9.063], [2.741, 10.554, 10.115], [6.957, 3.351, 8.963], [0.657, 6.717, 6.974], [3.588, 11.304, 0.546], [9.81, 6.88, 11.179], [10.936, 3.445, 2.622], [1.303, 0.931, 5.485], [8.76, 4.745, 8.146], [4.854, 4.277, 8.672], [7.721, 10.002, 7.182], [10.145, 0.187, 6.992], [6.597, 1.318, 0.908], [0.383, 2.531, 7.542], [1.848, 10.998, 3.908]]}}, "run_times": ["melt and quenches on learned NEPs in LAMMPS, and an anneal on PET-MAD-S 1.6, 6 runs (100 atoms): 2,576 to 4,542 s each on 4 vCPUs (AMD EPYC, Intel Xeon).", "r²SCAN+rVV10 relaxation in VASP, 6 runs (100 atoms): 361 to 1,275 s each on 16 vCPUs (AMD EPYC, Intel Xeon).", "r²SCAN response to a field in VASP, 4 runs (100 atoms): 928 to 3,853 s each on 16 vCPUs (AMD EPYC, Intel Xeon).", "r²SCAN+rVV10 force constants in VASP, 4 runs (100 atoms): 454 to 667 s each on 16 vCPUs (AMD EPYC, Intel Xeon).", "r²SCAN+rVV10 elastic constants in VASP, 6 runs (100 atoms): 649 to 1,402 s each on 16 vCPUs (AMD EPYC, Intel Xeon).", "HSE06 levels in VASP, 4 runs (100 atoms): 87 to 133 s each on 16 vCPUs (AMD EPYC, Intel Xeon).", "r²SCAN optical spectrum in VASP, 4 runs (100 atoms): 278 to 524 s each on 16 vCPUs (AMD EPYC, Intel Xeon)."]}